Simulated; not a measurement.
{"formula": "BiScO3", "space_group": "C2/c", "property": "point defect", "of": {"defect": "interstitial Sc"}, "method": {"name": "r²SCAN supercell at one k-point, searched from several starting structures in PBEsol, corrected for its size, and set against HSE06's band edges", "program": "VASP 6.6.1, with our DFT code for the band edges and the permittivity, and pydefect 0.10.1 for the correction", "known_error": "This sort of defect wasn't checked systematically, but donors' levels deeper than 0.1 eV were 0.4 eV from measured ones on average, and anion vacancies' 0.6 eV; formation energies were 0.5 eV off for Schottky and Frenkel pairs, nearly all in halides, and a like calculation of neutral oxygen vacancies was 0.8 eV off."}, "notes": ["Charges from +3 to +1 were calculated, in a supercell of 60 atoms whose images lie 9.9 Å apart. There, at one mean-value k-point, away from Γ, VASP relaxed eight defect structures with PBEsol, and then, with r²SCAN, the best at each charge that the defect held. A relaxation stops, often at its first step in the second functional, once it is predicted to gain under 4 meV more in the first or 8 meV in the second, and that gain is counted. One that runs out of steps may have up to 50 meV left. The size correction (after Kumagai and Oba) uses a static permittivity of 22 to 55 by axis.", "The band edges are HSE06's, by our DFT code, 3.9 eV apart. Aligned by the mean electrostatic potential, HSE06's valence-band top lies 0.48 eV below r²SCAN's, and its conduction-band bottom 0.19 eV above r²SCAN's, whose gap is 3.21 eV with the supercell's settings. These values leave out spin–orbit coupling, which narrows the ground state's gap by 0.28 eV. Unless it is said below, a deep level stays put while those edges move, so its depth changes by that edge's shift.", "Each charge's spin was chosen in PBEsol, at a k-point that splits degenerate levels, so a higher one may be the true one. Only its likeliest places were calculated, so a lower one may have been missed. Only the nearest neighbours are listed, so longer bonds may be left out.", "The remaining notes are on the crystal's structure and ground state.", "With spin–orbit coupling a gap in r²SCAN is usually too narrow, so it needn't be nearer the real one than the gap without."], "caution": "Some of these results are doubtful; see the notes after them.", "structure": {"cell": {"a": 9.889, "b": 5.834, "c": 10.063, "beta": 108.47}, "sites": [["Bi", "8f", 0.1354, 0.1826, 0.6337], ["Sc", "4c", 0.25, 0.25, 0], ["Sc", "4e", 0, 0.2479, 0.25], ["O", "8f", 0.0809, 0.182, 0.082], ["O", "8f", 0.1474, 0.0317, 0.8344], ["O", "8f", 0.1602, 0.4642, 0.3673]], "relaxed_in": "r²SCAN", "starting_structure": "a calculated one from the Materials Project"}, "values": {"stable_charges": null, "transition_levels": null, "formation_energy_with_fermi_level_at_valence_band_top_eV": null, "formation_energy_with_fermi_level_in_mid_gap_eV": null}, "ground_state": {"method": "r²SCAN", "program": "our DFT code", "energy_above_hull_meV_per_atom": 25, "magnetic_order": "none"}, "notes_on_the_results": {"notes": ["The defect's levels aren't settled, since at a charge of +1 the whole cell rearranged. Started from the same rearrangement, the perfect supercell gains nothing that matters in PBEsol, so the rearrangement is the defect's own, and reaches too far for this cell.", "The study goes on without counting those runs of the defect, so none of the numbers below is settled. As the Fermi level rises through the gap, the defect's charge goes from +3 to +1, then 0. (+3/+1) lies 2.50 eV above the valence-band top and 1.39 eV below the conduction-band bottom. It takes more than one electron at once (negative U), and there the charge +2 lies 0.27 eV higher. (+1/0) isn't settled: at a charge of 0, its electron might trap itself in so polar a crystal, and no distortion that would trap it was calculated. It isn't known whether the defect can turn negative.", "At a charge of +3, it has 5 O at 1.99 to 2.40 Å, and one Bi atom has moved 1.0 Å away from it. At a charge of +1, it has 5 O at 1.99 to 2.29 Å, and one Bi atom has moved 1.6 Å away from it.", "Formation energy, not settled: 3.89 eV with the Fermi level in mid-gap (−1.95 eV at the valence-band top and 6.95 eV or less at the conduction-band bottom), under the conditions of growth that favour the defect most, with a chemical potential, counted from the element at 0 K, of −6.43 eV for Sc, in equilibrium with elemental Bi and solid Sc₂O₃ from the Materials Project. Under the conditions that favour it least, it costs 1.56 eV more. Where the energy is below zero, the defect would form until it had moved the Fermi level. These energies put the crystal 25 meV per atom above its competing phases of other formulas, which is within the functional's error, so it is taken as level with them, which narrows the chemical potentials' range or fixes them.", "At a charge of +1 the defect can capture a hole from the valence-band top, which frees 2.24 eV. Its luminescence isn't settled, since its levels aren't, so these numbers are only for information. The atoms then move, by 29.9 amu^½ Å in mass-weighted distance, and give 0.80 eV to phonons, so the emission peaks at 1.44 eV. Of that relaxation, 0.31 eV is the correction for the cell's size, mostly for the ions' polarisation beyond it. The motion and its forces are only those within the cell. By the forces that set off that motion, the phonons' mean energy is 38 meV, and so the Huang–Rhys factor is 21. That makes the band 0.41 eV wide at half its height in the cold, and 0.52 eV at 300 K. The two states' parabolas cross 0.64 eV up, which is the classical barrier to capture without light. Any error in HSE06's gap passes into these energies. This capture is at the level (+2/+1), 2.24 eV above the valence-band top and 1.65 eV below the conduction-band bottom. That isn't among the levels above, since the state at a charge of +2 misses being stable by 0.27 eV where it comes nearest. In that state, with one unpaired electron and 39% of the atoms' spin on one Bi, it has 5 O at 2.01 to 2.30 Å, and one Bi atom has moved 1.3 Å away from it.", "At a charge of +3 and +1 at least one starting structure didn't settle, or rearranged the whole cell, and is left out. Where Sc has a partly filled d or f shell, its levels are less sure, since r²SCAN misplaces such a shell.", "These further numbers aren't settled. Another state at a charge of +1 isn't counted, since the whole cell rearranged. If it is counted, then by r²SCAN's own states, at +3, +2 and +1, (+3/+1) lies 1.49 eV below the conduction-band bottom. With a calculated band mass of 0.53 free-electron masses, a hydrogen-like model would bind the electron at a charge of 0 by under 0.01 eV.", "The remaining notes are on the crystal's structure and ground state.", "The crystal's relaxation began in space group Cc with 20 atoms in the primitive cell, and ended within 0.03 Å of the higher symmetry of space group C2/c.", "Without spin–orbit coupling, a wide gap in r²SCAN of an oxide of Bi is typically within about 10% of the measured edge of absorption."]}, "run_times": {"this_property": ["Our DFT code, r²SCAN single point (20 atoms, 32 k-points): 11 s on 4 vCPUs (AMD EPYC).", "Our DFT code, r²SCAN single point (20 atoms, 192 k-points): 18 s on 16 vCPUs (AMD EPYC).", "Our DFT code, HSE06 single point with band energies (20 atoms, 24 k-points, bands at 1 k-point): 76 s on 16 vCPUs (AMD EPYC).", "Our DFT code, r²SCAN single point with band energies (20 atoms, 64 k-points, bands at 4 k-points): 17 s on 4 vCPUs (AMD EPYC).", "Our DFT code, r²SCAN DFPT Γ-point phonons, permittivity and Born charges with their ground state (20 atoms, 32 k-points, further k-points of its own for the field's response): 2.5 min on 4 vCPUs (AMD EPYC 9R45).", "Our DFT code, r²SCAN DFPT Γ-point phonons with their ground state (20 atoms, 147 k-points): 7 s on one H100 GPU.", "pydefect, finite-size charge corrections, 14 runs: 2 to 3 s each on 4 vCPUs, summing to 32 s.", "Its runs, timed or not, include those on the perfect crystal, and any on an element, but not those behind its hull of competing phases."]}}